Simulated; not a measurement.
{"formula": "Na6TiCl8", "space_group": "R-3m", "property": "refractive index and optical absorption", "method": {"name": "r²SCAN+U by independent particles, moved to HSE06's gap, without excitons, local fields, phonons or spin–orbit coupling", "program": "dft", "known_error": "We have no test on magnets, and in our tests on 54 other crystals with direct gaps over 1.2 eV, it missed the refractive index measured below the gap by 3% on average."}, "notes": ["In a magnet one shift for all transitions is crude, and those within an ion's own shell, which colour many such crystals, are missing.", "The onsets share the error of HSE06's gap. In our tests on 44 magnetic insulators of 3d metals, HSE06 missed the measured gap, mostly an edge of absorption, by 0.7 eV on average, and was usually too wide.", "Coordinates of k are in the reciprocal axes of the conventional cell.", "The remaining notes are on the crystal's structure and ground state.", "In our tests on five chlorides and bromides, the gap in r²SCAN with a U was up to 1.5 eV too narrow.", "r²SCAN+U can choose the wrong magnetic order, or give one to a crystal that really has none.", "With a U, an order of the d orbitals can distort a crystal far more than it really does."], "caution": "The crystal's structure or ground state is in some doubt; see the notes after the results.", "values": {"refractive_index_at_long_wavelengths": 1.61, "electronic_permittivity": 2.6, "refractive_index_at_589_nm": 1.63, "abbe_number": 44, "onset_of_direct_absorption_at_1_per_μm_eV": 5.86, "onset_above_band_gap_eV": 2.95, "onset_of_direct_absorption_at_10_per_μm_eV": 6.78, "direct_absorption_at_589_nm_per_μm": 0, "efficiency_of_an_ideal_solar_cell_0.5_μm_thick_by_direct_absorption_percent": 0.4}, "structure": {"cell": {"a": 7.917, "c": 19.305}, "sites": [["Na", "9d", 0.5, 0, 0.5], ["Na", "9e", 0.5, 0, 0], ["Ti", "3a", 0, 0, 0], ["Cl", "6c", 0, 0, 0.2499], ["Cl", "18h", 0.1544, 0.8456, 0.077]], "relaxed_in": "r²SCAN+U (U = 1.4 eV on Ti)", "starting_structure": "a calculated one, made by putting other elements into a structure from the Materials Project or the Crystallography Open Database and relaxing it with the learned potential PET-OMat"}, "ground_state": {"method": "r²SCAN+U", "program": "dft", "energy_above_hull_meV_per_atom": 0, "magnetic_order": "ferromagnetic", "kind_of_order_is_decided_in_this_method": false}, "notes_on_the_results": {"notes": ["Every transition is moved up by 0.62 eV, which makes the least direct gap 3.00 eV, as in HSE06. The band gap in HSE06 is 2.90 eV, and without phonons nothing is absorbed between the two.", "The transition across r²SCAN+U's least direct gap, at the zone-boundary point k = (0, 0.5, 1), is forbidden or nearly so: its Kane energy 2|p|²/m is under 0.01 eV. No transition at that point up to 3.0 eV higher has a mean Kane energy of 1 eV.", "Direct absorption that is under 1 per μm, but can still matter in a thick piece, begins at the least direct gap of 3.00 eV.", "The polarisations' onsets lie close together: their spread, from where one reaches 1 per μm to where all do, is 0.03 eV.", "Up to 10 eV, the mean ε₂, smoothed by 0.1 eV, has peaks of 2.7 at 8.5 eV and 3.1 at 9.1 eV.", "Sunlight (AM1.5G) offers 2.4 mA/cm² above the band gap of 2.90 eV, of which a film 500 nm thick on a mirror, with no reflection at its front, absorbs 0.2 by direct transitions. With only the radiative loss of a perfect absorber with that gap, a film's efficiency would be 0.4%.", "The remaining notes are on the crystal's structure and ground state.", "The crystal's structure is within 0.1 Å of space group Fm-3m.", "The crystal's relaxation began in space group Fm-3m with 15 atoms in the primitive cell, and didn't keep that symmetry.", "The magnetic order is undecided, since the lowest states are too close to rank with confidence. The spins lie 7.9 Å or more apart and hardly couple, so they would be paramagnetic at all but the lowest temperatures.", "The gap depends on the order: in r²SCAN+U and on the same k-points, another state, with opposed spins and no net moment, has a gap that is 0.07 eV wider."]}, "run_times": {"this_property": ["HSE06 single point with band energies (15 atoms, 3×3×3 k-mesh, bands at 4 k-points, spin-polarised): 38 s on 16 vCPUs (Intel Xeon).", "r²SCAN+U single point with independent-particle optics (15 atoms, 128 k-points, 132 bands, k·p interpolation between the k-points, spin-polarised): 14 s on 16 vCPUs (AMD EPYC).", "r²SCAN+U single point with independent-particle optics (15 atoms, 128 k-points, 1 k-point for the optics, 31 empty bands, spin-polarised): 16 s on 16 vCPUs (Intel Xeon).", "Together these used 18 vCPU-minutes."]}}